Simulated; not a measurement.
{"formula": "BaScHO2", "space_group": "P3_221", "property": "relaxed structure and formation energy", "method": {"name": "r²SCAN", "program": "dft", "known_error": "On oxides and halides in our tests, it missed measured formation enthalpies by 0.07 eV per atom and volumes by 1% on average. Its competing phases and elements may have used any of our builds. Put on one zero, their energies agreed within 0.13 meV per atom in nine of ten, but about one magnetic run in fifty ended in another state."}, "notes": ["A learned potential took the relaxation's first steps, and DFT finished it. No distortion of lower symmetry was looked for, except any that an order of spins or orbitals brings, so the crystal may be unstable against one.", "The hull is built from a list of measured and predicted phases of these elements, in the same method. Most of those were relaxed by a learned potential and then loosely by DFT, which in a few left the potential's cell as it was.", "In our tests the cohesive energies of 22 transition metals missed by 0.4 eV per atom on average, and a compound carries its elements' errors in proportion.", "The formation energy leaves out zero-point energy, which matters with so much hydrogen.", "The formation energy is relative to bcc Ba, hcp Sc (ferromagnetic in r²SCAN, unlike the real metal; the moments lower that metal by about 40 meV per Sc atom), O₂ molecules and H₂ molecules.", "Our list of phases has no other structure of this formula, so none was compared.", "The gap in r²SCAN is typically 20 to 30% too narrow, by our tests."], "values": {"formation_energy_eV_per_atom": -2.741, "energy_above_hull_meV_per_atom": 0, "cohesive_energy_eV_per_atom": 5.56, "band_gap_eV": 4.32, "gap_is_direct": false, "least_direct_gap_eV": 4.44, "density_g_per_cm3": 4.97, "volume_Å3_per_atom": 14.4, "magnetic_order": "none", "dimensions_of_bonding": 3, "is_polar": false, "nearest_neighbours_Å": {"Sc–O": 2.0, "Sc–H": 2.22, "Ba–O": 2.78}, "neighbours": {"Ba": "8 O at 2.78 to 3.08 Å and 4 H (1 at 2.84, 2 at 2.95 and 1 at 3.06 Å) [BaO₈H₄ cuboctahedron]", "Sc": "4 O (2 at 2.00 and 2 at 2.07 Å) and 2 H at 2.22 Å [ScO₄H₂ octahedron, uneven bonds, angles 78 to 100°]", "O": "2 Sc at 2.00 and 2.07 Å (168° apart) and 4 Ba at 2.78 to 3.08 Å", "H": "2 Sc at 2.22 Å (168° apart) and 4 Ba (1 at 2.84, 2 at 2.95 and 1 at 3.06 Å)"}, "shortest_distances_of_other_pairs_Å": {"Ba–Sc": 3.47}, "lowest_mixture_of_other_formulas": [{"formula": "Ba3Sc2H2O5", "space_group": "I4/mmm", "share_of_atoms": 0.6, "formation_energy_eV_per_atom": -2.793, "structure_is_by_analogy": true}, {"formula": "Sc2O3", "space_group": "Ia-3", "share_of_atoms": 0.25, "formation_energy_eV_per_atom": -3.857, "structure_is_from": "the Materials Project"}, {"formula": "BaH2", "space_group": "Pnma", "share_of_atoms": 0.15, "formation_energy_eV_per_atom": -0.637, "structure_is_from": "the Materials Project"}], "energy_above_that_mixture_meV_per_atom": -6}, "structure": {"cell": {"a": 5.896, "c": 7.174}, "sites": [["Ba", "3a", 0.3383, 0, "2/3"], ["Sc", "3b", 0.3628, 0, "1/6"], ["O", "6c", 0.1479, 0.6557, 0.0181], ["H", "3a", 0.8569, 0, "2/3"]], "relaxed_in": "r²SCAN", "before_relaxation": {"source": "a calculated one from the Open Quantum Materials Database", "space_group": "P3_221", "cell": {"a": 5.898, "c": 7.171}, "sites": [["Ba", "3a", 0.3353, 0, "2/3"], ["Sc", "3b", 0.3617, 0, "1/6"], ["O", "6c", 0.1446, 0.6553, 0.0189], ["H", "3a", 0.8574, 0, "2/3"]]}}, "notes_on_the_results": {"notes": ["Through its 8 O and 4 H, Ba shares faces with 6 Ba and 8 Sc, and corners with 12 Ba. Through its 4 O and 2 H, Sc shares faces with 8 Ba, and corners with 6 Sc (Sc–O/H–Sc 168°).", "The relaxed crystal is itself among the listed phases, one from OQMD.", "No moments survive from a start with parallel spins.", "The band gap is indirect, from H to L. The least direct gap lies at L."]}, "run_times": {"relaxation_and_ground_state": ["The learned potential PET-MAD, first guess at the structure, which DFT may not use (15 atoms): 11 s on 4 vCPUs (AMD EPYC).", "r²SCAN single point, 2 runs (15 atoms): 19 s (4×4×4 k-mesh, spin-polarised) and 19 s (243 k-points) on 4 vCPUs (Intel Xeon).", "r²SCAN relaxation (15 atoms, 4×4×4 k-mesh, 5 steps): 14 s on 4 vCPUs (AMD EPYC).", "r²SCAN single point with band energies, 2 runs (15 atoms, 4×4×4 k-mesh): 9 s (bands at 13 k-points) and 18 s (bands at 40 k-points) on 4 vCPUs (AMD EPYC).", "Together these used 6.0 vCPU-minutes."]}}